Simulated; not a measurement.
{"formula": "Ca2IrAl3", "space_group": "P6_3/mmc", "property": "electron–phonon coupling and superconductivity", "method": {"name": "Harmonic phonons and their coupling to the electrons by linear response in r²SCAN, without spin–orbit coupling, and then the isotropic Eliashberg equations, with an assumed μ* of 0.13, the conventional value (arXiv:cond-mat/9604124), which we take at the phonons' root mean square energy", "program": "dft", "known_error": "In our tests on 39 superconductors it gave 0.3 to 5.5 times the measured transition temperature, and typically 1.3 times, on 20 its λ was typically 1.5 times the value inferred from experiment, and a few metals that hardly superconduct, or don't, got transitions of up to 12 K."}, "notes": ["The mesh of phonons stands for a supercell 11 Å wide. The electrons' smearing of 0.4 eV, with which the phonons were calculated, can hide a weak charge-density wave. For the sums over the Fermi surface, the phonons and their coupling were interpolated onto a much denser mesh.", "Spin–orbit coupling is left out, which may matter with Ir.", "Our own script gets the gap at 0 K, which is Δ and not 2Δ, from the isotropic transition by Mitrović's fit, the coherence length from that gap, and the penetration depth from λ and the plasma energy, as means over directions for a crystal without defects."], "caution": "Some of these results are doubtful; see the notes after them.", "values": {"electron_phonon_coupling_lambda": 0.41, "lambda_by_the_element_that_moves": {"Ca": 0.14, "Ir": 0.08, "Al": 0.19}, "three_lowest_branches_share_of_lambda_percent": 11, "most_strongly_coupled_share_of_the_zone_that_gives_half_of_lambda_percent": 42, "superconducting_temperature_K": 0.48, "superconducting_temperature_at_other_mu_star_K": {"0.10": 1.1, "0.16": 0.16}, "superconducting_temperature_anisotropic_K": 0.66, "superconducting_temperature_by_mcmillans_formula_K": 0.55, "superconducting_temperature_by_allen_and_dynes_formula_K": 0.56, "superconducting_gap_meV": 0.072, "london_penetration_depth_nm": 70, "coherence_length_nm": 850, "sommerfeld_coefficient_with_phonon_enhancement_mJ_per_K2_per_mol_of_formula_units": 9.6, "states_of_both_spins_at_fermi_level_per_eV_per_atom": 0.48, "plasma_energy_eV": 3.3, "root_mean_square_fermi_speed_1e6_m_per_s": 0.42, "coupling_weighted_logarithmic_mean_phonon_energy_meV": 21, "coupling_weighted_root_mean_square_phonon_energy_meV": 24, "lambda_times_mean_square_phonon_energy_meV2": 250, "phonon_energy_below_which_half_of_lambda_lies_meV": 22, "highest_phonon_energy_meV": 49}, "structure": {"cell": {"a": 5.571, "c": 8.706}, "sites": [["Ca", "4f", "1/3", "2/3", 0.0537], ["Ir", "2a", 0, 0, 0], ["Al", "6h", 0.841, 0.682, 0.25]], "relaxed_in": "r²SCAN", "starting_structure": "a calculated one from the Open Quantum Materials Database"}, "ground_state": {"method": "r²SCAN", "program": "dft", "energy_above_hull_meV_per_atom": 0, "magnetic_order": "none"}, "notes_on_the_results": {"notes": ["The anisotropic transition temperature is from equations that let the gap vary over the Fermi surface, and follow the density of states away from the Fermi level. At a quarter of that temperature, the middle 90% of the states at the Fermi level have gaps of 0.047 to 0.124 meV, a spread of 84% of their mean. With a transition under 1 K, that spread is unsure, and isn't among the values.", "With an eighth of the points on the mesh for the Fermi surface, λ comes out within 1%, and the transition within 0.1 K. The full mesh's density of states is within 3% of the converged one. The phonons' own mesh wasn't refined."]}, "run_times": {"this_property": ["r²SCAN single point, 2 runs (12 atoms): 8 s (48 k-points) and 38 s (486 k-points) on 4 vCPUs (Intel Xeon).", "r²SCAN relaxation (12 atoms, 245 k-points, 3 steps): 8 s on 16 vCPUs (Intel Xeon).", "r²SCAN DFPT electron–phonon coupling with its ground state, Boltzmann resistivity and Eliashberg equations (12 atoms, 6×6×6 k-mesh, 2×2×2 q-mesh, 16×16×16 fine k- and q-mesh): 15 min on 60 vCPUs (Intel Xeon).", "Together these used 15 vCPU-hours."]}}